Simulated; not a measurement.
{"formula": "La4NiSb", "space_group": "P2_1/m", "property": "relaxed structure and formation energy", "method": {"name": "r²SCAN", "program": "dft", "known_error": "On alloys and other crystals with few anions or none in our tests, it missed measured formation enthalpies by 0.05 eV per atom and volumes by 1.5% on average. Its competing phases and elements may have used any of our builds. Put on one zero, their energies agreed within 0.13 meV per atom in nine of ten, but about one magnetic run in fifty ended in another state."}, "notes": ["A learned potential took the relaxation's first steps, and DFT finished it. No distortion of lower symmetry was looked for, except any that an order of spins or orbitals brings, so the crystal may be unstable against one.", "The values with spin–orbit coupling rest on a further run, with no atom moved and the spins started along c. All the others leave it out.", "The hull is built from a list of measured and predicted phases of these elements, in the same method. Most of those were relaxed by a learned potential and then loosely by DFT, which in a few left the potential's cell as it was.", "In our tests the cohesive energies of 22 transition metals missed by 0.4 eV per atom on average, and a compound carries its elements' errors in proportion.", "The states at the Fermi level are averaged over about 0.1 eV.", "A label such as La1 counts that element's sites, in the structure's order.", "The formation energy is relative to double hcp La, ferromagnetic fcc Ni and rhombohedral Sb.", "Our list of phases has no other structure of this formula, so none was compared."], "caution": "Some of these results are doubtful; see the notes after them.", "structure": {"cell": {"a": 6.594, "b": 7.091, "c": 8.266, "beta": 93.88}, "sites": [["La", "2e", 0.0669, 0.25, 0.0766], ["La", "2e", 0.8518, 0.25, 0.6173], ["La", "4f", 0.4021, 0.5013, 0.7884], ["Ni", "2e", 0.6627, 0.25, 0.9367], ["Sb", "2e", 0.2957, 0.25, 0.4475]], "relaxed_in": "r²SCAN", "before_relaxation": {"source": "a calculated one from the Alexandria database", "space_group": "P2_1/m", "cell": {"a": 6.432, "b": 7.007, "c": 8.411, "beta": 96.02}, "sites": [["La", "2e", 0.0885, 0.25, 0.0614], ["La", "2e", 0.8448, 0.25, 0.6135], ["La", "4f", 0.3986, 0.5013, 0.782], ["Ni", "2e", 0.6696, 0.25, 0.9425], ["Sb", "2e", 0.2849, 0.25, 0.444]]}}, "values": {"formation_energy_eV_per_atom": -0.581, "energy_above_hull_meV_per_atom": 70, "cohesive_energy_eV_per_atom": 4.4, "band_gap_eV": 0.0, "states_at_fermi_level_per_eV_per_atom": 0.77, "unenhanced_sommerfeld_coefficient_mJ_per_K2_per_mol_of_atoms": 1.81, "density_g_per_cm3": 6.34, "volume_Å3_per_atom": 32.14, "magnetic_order": "antiferromagnetic", "kind_of_order_is_decided_in_this_method": true, "net_moment_μB_per_formula_unit": 0.0, "formation_energy_with_spin_orbit_eV_per_atom": -0.583, "band_gap_with_spin_orbit_eV": 0.0, "states_at_fermi_level_with_spin_orbit_per_eV_per_atom": 0.77, "dimensions_of_bonding": 3, "is_polar": false, "nearest_neighbours_Å": {"La–Ni": 2.71, "La–Sb": 3.32}, "neighbours": {"La1": "1 Ni at 2.83 Å, 1 Sb at 3.32 Å (Ni–La–Sb 137°) and 9 La at 3.79 to 4.01 Å [2 more Ni at 3.97 Å]", "La2": "1 Ni at 2.99 Å, 4 Sb (1 at 3.33, 2 at 3.71 and 1 at 3.84 Å) and 5 La (2 at 3.81, 1 at 3.96 and 2 at 4.05 Å)", "La3": "2 Ni at 2.71 and 2.93 Å (100° apart), 2 Sb at 3.37 and 3.38 Å and 8 La at 3.53 to 4.05 Å", "Ni": "6 La at 2.71 to 2.99 Å [trigonal prism]", "Sb": "9 La at 3.32 to 3.84 Å"}, "lowest_mixture_of_other_formulas": [{"formula": "La7Ni3", "space_group": "P6_3mc", "share_of_atoms": 0.417, "formation_energy_eV_per_atom": -0.2, "structure_is_from": "the Materials Project"}, {"formula": "La5NiSb2", "space_group": "Pnma", "share_of_atoms": 0.333, "formation_energy_eV_per_atom": -0.891, "structure_is_by_analogy": true}, {"formula": "La2Sb", "space_group": "I4/mmm", "share_of_atoms": 0.25, "formation_energy_eV_per_atom": -1.083, "structure_is_from": "the Materials Project"}], "energy_above_that_mixture_meV_per_atom": 70}, "notes_on_the_results": {"notes": ["DFT often gives a metal weak moments that the real one lacks, so this one's may not be real."]}, "run_times": {"relaxation_and_ground_state": ["The learned potential PET-OMat, first guess at the structure, which DFT may not use (12 atoms): 10 s on 4 vCPUs (AMD EPYC).", "r²SCAN single point, 2 runs (12 atoms): 34 s (90 k-points, light settings) and 75 s (36 k-points, spin-polarised) on 4 vCPUs (Intel Xeon).", "r²SCAN single point, 11 runs (12 atoms, spin-polarised): from 15 s (90 k-points, light settings) to 3.0 min (252 k-points) on 16 vCPUs, summing to 9.4 min.", "r²SCAN relaxation, 2 runs (12 atoms, 120 k-points, spin-polarised, 7 steps): 2.0 to 2.3 min each on 16 vCPUs.", "r²SCAN single point with band energies (12 atoms, 252 k-points, bands at 198 k-points, spin-polarised): 2.1 min on 16 vCPUs (AMD EPYC).", "r²SCAN single point with density of states (12 atoms, 54 k-points, 432-point k-mesh for the density of states, spin-polarised): 48 s on 16 vCPUs (AMD EPYC).", "r²SCAN+SOC single point with density of states (12 atoms, 54 k-points, 432-point k-mesh for the density of states): 5.5 min on 16 vCPUs (Intel Xeon).", "Together these used 6.0 vCPU-hours."]}}